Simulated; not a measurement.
{"formula": "Y3Ga3Al2O12", "space_group": "Ia-3d", "property": "band gap under pressure", "method": {"name": "r²SCAN, from cells of slightly less and more volume with the shape and atoms relaxed, at 0 K", "program": "dft", "known_error": "In our tests of r²SCAN on nine mostly stiff crystals without moments, the gap's dE/d ln V was on average 1.0 eV from the measured one and its dE/dP 7 meV per GPa, though a soft crystal's error per GPa can be many times that."}, "notes": ["The remaining notes are on the crystal's structure and ground state.", "The gap in r²SCAN is typically 20 to 30% too narrow, by our tests."], "structure": {"cell": {"a": 12.157}, "sites": [["Y", "24c", 0.125, 0, 0.25], ["Ga", "24d", 0.375, 0, 0.25], ["Al", "16a", 0, 0, 0], ["O", "96h", 0.0276, 0.0526, 0.6467]], "relaxed_in": "r²SCAN", "starting_structure": "a calculated one from the Open Quantum Materials Database"}, "values": {"gap_slope_with_pressure_meV_per_GPa": 31.8, "gap_slope_with_log_volume_eV": -5.72, "least_direct_gap_slope_with_log_volume_eV": -5.72, "hydrostatic_bulk_modulus_GPa": 180}, "ground_state": {"method": "r²SCAN", "program": "dft", "energy_above_hull_meV_per_atom": 0, "band_gap_eV": 4.64, "magnetic_order": "none"}, "notes_on_the_results": {"notes": ["With 2% less and more volume (steps of 0.02 in ln V), and the shape and atoms relaxed, the pressure changes by +3.76 and −3.44 GPa, which is a bulk modulus of 180 GPa.", "The r²SCAN gap changes by +114 meV when squeezed and by −115 meV when stretched, so dE/d ln V is −5.72 eV and dE/dP is 31.8 meV per GPa.", "The gap stays direct, so the least direct gap has nearly the same slope."]}, "run_times": {"this_property": ["r²SCAN relaxation in a fixed cell, 3 runs (80 atoms, 4×4×4 k-mesh): from 27 s (1 step) to 53 s (4 steps) on 16 vCPUs (Intel Xeon), summing to 2.1 min.", "r²SCAN single point with band energies, 3 runs (80 atoms, 3×3×3 k-mesh, bands at 16 k-points): 27 to 32 s each on 16 vCPUs (Intel Xeon), summing to 88 s.", "Together these used 58 vCPU-minutes."]}}